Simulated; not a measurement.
{"formula": "ZnO", "space_group": "P3m1", "property": "band gap", "method": {"name": "HSE06, without phonons or spin–orbit coupling, but for the values that name the coupling", "program": "dft", "known_error": "In our tests on 31 oxides and halides of Zn, Cd, Ga, In, Ge, Sn or Sb, HSE06's gap was nearly always narrower than the measured one, by 0.55 eV on average."}, "values": {"band_gap_eV": 2.48, "gap_type": "direct", "valence_top_at": "Γ", "conduction_bottom_at": "Γ", "least_direct_gap_eV": 2.48, "band_gap_with_spin_orbit_eV": 2.45}, "measured": ["Measured on ZnO (hexagonal, P63mc): band gap 3.35 eV.", "Measured on ZnO (P63mc): band gap 3.2 eV (300 K).", "Measured on ZnO (adamantine, P63mc): band gap 3.3 eV (300 K).", "Measured on ZnO (wurtzite, P63mc): band gap 3.35 eV (300 K, direct).", "Measured on ZnO (P63mc): band gap 3.4 eV (0 K).", "Measured on ZnO (wurtzite, P63mc): band gap 3.2 eV."], "structure": {"cell": {"a": 3.229, "c": 15.686}, "sites": [["Zn", "1a", 0, 0, 0], ["Zn", "1a", 0, 0, 0.3334], ["Zn", "1a", 0, 0, 0.6665], ["Zn", "1b", "1/3", "2/3", 0.1669], ["Zn", "1b", "1/3", "2/3", 0.4999], ["Zn", "1c", "2/3", "1/3", 0.8334], ["O", "1a", 0, 0, 0.1261], ["O", "1a", 0, 0, 0.4592], ["O", "1a", 0, 0, 0.7927], ["O", "1b", "1/3", "2/3", 0.2927], ["O", "1b", "1/3", "2/3", 0.6258], ["O", "1c", "2/3", "1/3", 0.9592]], "relaxed_in": "r²SCAN", "starting_structure": "a calculated one from the Alexandria database"}, "ground_state": {"method": "r²SCAN", "program": "dft", "energy_above_hull_meV_per_atom": 0, "band_gap_eV": 1.2, "magnetic_order": "none"}, "notes_on_the_results": {"notes": ["The gap with spin–orbit coupling is HSE06's, less the 0.03 eV that the coupling takes from the gap in r²SCAN on this structure."]}, "run_times": {"this_property": ["HSE06 single point with band energies (12 atoms, 144 k-points, bands at 1 k-point): 33 s on 16 vCPUs (AMD EPYC).", "r²SCAN+SOC single point with band energies (12 atoms, 98 k-points, with a search for the band edges over many further k-points): 22 s on 16 vCPUs (AMD EPYC).", "Together these used 15 vCPU-minutes.", "Of these, the runs added for a study of the band edges with spin–orbit coupling (methods run: r²SCAN+SOC) used 5.9 vCPU-minutes.", "A calculation may also rest on runs that weren't added for it."]}}